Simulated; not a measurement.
{"formula": "Sm2HfS5", "space_group": "Pnma", "property": "effective masses", "method": {"name": "r²SCAN without spin–orbit coupling or phonons, as the bare bands' conductivity masses, averaged over each edge's carriers at 300 K", "program": "Our DFT code and BoltzTraP2 26.3.1", "known_error": "We have no test with 4f electrons in the core, and in our tests against HSE06 with spin–orbit coupling, r²SCAN's mean masses were 8% off for the electrons of 12 semiconductors and 13% off for the holes of nine, which were mostly too light."}, "notes": ["A carrier's mass is the harmonic mean over directions.", "The distance to the next band is the least at one k-point, among the states within 0.1 eV of the edge.", "Real 4f levels, which are left out, can lie within the gap, and then take the place of a band edge.", "The remaining notes are on the crystal's structure and ground state.", "Sm is calculated as trivalent, with its 4f electrons held in the core, so their moment and levels are left out. Its PAW file is pslibrary's, regenerated with an added f projector that was set by agreement with VASP.", "Sm's empty 4f level may really lie below the conduction band, and narrow the gap.", "The gap in r²SCAN is typically 20 to 30% too narrow, by our tests.", "The ground state's values with spin–orbit coupling are our DFT code's without it, plus the changes that VASP finds in r²SCAN, since our DFT code can't add it with our PAW files that hold 4f electrons in the core."], "structure": {"cell": {"a": 11.586, "b": 7.88, "c": 7.331}, "sites": [["Sm", "8d", 0.177, 0.0017, 0.0301], ["Hf", "4c", 0.4935, 0.25, 0.0735], ["S", "4c", 0.206, 0.25, 0.318], ["S", "4c", 0.3175, 0.25, 0.8396], ["S", "4c", 0.4956, 0.25, 0.444], ["S", "8d", 0.0881, 0.0352, 0.6631]], "relaxed_in": "r²SCAN", "starting_structure": "a calculated one from the Materials Project"}, "values": {"electron_mass_mₑ": 0.65, "electron_masses_by_direction_mₑ": {"along b": 0.49, "along c": 0.77, "along a": 0.8}, "electron_density_of_states_mass_mₑ": 0.64, "effective_density_of_conduction_states_at_300_K_per_cm3": 1.3e+19, "conduction_bottom_at": "Γ", "distance_to_the_next_conduction_band_eV": 0.49, "hole_mass_mₑ": 0.68, "hole_masses_by_direction_mₑ": {"along c": 0.47, "along b": 0.72, "along a": 1.1}, "hole_density_of_states_mass_mₑ": 0.65, "effective_density_of_valence_states_at_300_K_per_cm3": 1.3e+19, "valence_top_at": "Γ", "distance_to_the_next_valence_band_eV": 0.17}, "ground_state": {"method": "r²SCAN", "program": "our DFT code", "energy_above_hull_meV_per_atom": 0, "magnetic_order_without_4f_moments": "none"}, "run_times": {"this_property": ["Our DFT code, r²SCAN single point with band energies, 6 runs (32 atoms, 18 k-points): from 17 s (bands at 24 k-points) to 88 s (bands at 320 k-points) on 16 vCPUs (AMD EPYC), summing to 5.6 min.", "BoltzTraP2, band interpolation and Boltzmann transport (32 atoms, 5 bands, 439 irreducible k-points): 6 s on 4 vCPUs (Intel Xeon).", "Together these used 89 vCPU-minutes."]}}